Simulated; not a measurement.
{"formula": "Sr2GeSe4", "space_group": "P2_1/m", "property": "spin–orbit splittings at the band edges", "method": {"name": "r²SCAN with spin–orbit coupling", "program": "dft", "known_error": "In our tests on 11 semiconductors with no atom heavier than tellurium, r²SCAN's split-off energies were typically 5% under the measured ones (in Carrier and Wei, arXiv:cond-mat/0403409), while its gaps are usually too narrow, and its spin splittings have had only one test against measurement (Sakano et al., arXiv:1205.3005)."}, "notes": ["The bands, and so the gap, were made self-consistent with spin–orbit coupling, with no atom moved.", "The crystal has an inversion, which with time reversal keeps every level twofold, so no band's spins are split.", "Coordinates of k are in the reciprocal axes of the conventional cell.", "The remaining notes are on the crystal's structure and ground state.", "The gap in r²SCAN+rVV10 is typically 20 to 30% too narrow, by our tests."], "values": {"r²SCAN_gap_without_the_coupling_eV": 1.77, "r²SCAN_gap_with_the_coupling_eV": 1.73, "valence_top_at": "Γ", "conduction_bottom_at": "zone-boundary point k = (0.5, 0, 0)", "valence_spin_splitting_meV": 0, "valence_spin_splitting_coefficient_α_eV_Å": 0, "conduction_spin_splitting_meV": 0, "conduction_spin_splitting_coefficient_α_eV_Å": 0}, "measured": ["Measured on Sr2GeSe4 (Ama2): band gap 2.0 eV (optical)."], "structure": {"cell": {"a": 7.002, "b": 6.978, "c": 8.461, "beta": 107.83}, "sites": [["Sr", "2e", 0.2304, 0.25, 0.0575], ["Sr", "2e", 0.2556, 0.25, 0.5638], ["Ge", "2e", 0.774, 0.25, 0.1969], ["Se", "2e", 0.5865, 0.25, 0.3847], ["Se", "2e", 0.5945, 0.25, 0.9132], ["Se", "4f", 0.0005, 0.0076, 0.7427]], "relaxed_in": "r²SCAN+rVV10", "starting_structure": "a calculated one from the Open Quantum Materials Database"}, "ground_state": {"method": "r²SCAN+rVV10", "program": "dft", "energy_above_hull_meV_per_atom": 13, "magnetic_order": "none"}, "notes_on_the_results": {"notes": ["Without the coupling, neither edge is a threefold level that lies clear of the other bands, so no split-off energy is given.", "The remaining notes are on the crystal's structure and ground state.", "The crystal lies 13 meV per atom above another structure of this formula, a measured one (COD 1536638) in space group Ama2."]}, "run_times": {"this_property": ["r²SCAN single point, 2 runs (14 atoms): 14 s (24 k-points) and 32 s (96 k-points) on 4 vCPUs (Intel Xeon).", "r²SCAN single point with band energies (14 atoms, 24 k-points, bands at 84 k-points): 30 s on 16 vCPUs (Intel Xeon).", "r²SCAN single point with band energies (14 atoms, 24 k-points, bands at 32 k-points): 31 s on 4 vCPUs (AMD EPYC).", "r²SCAN+SOC single point with band energies (14 atoms, 24 k-points, with a search for the band edges over many further k-points): 19 s on 16 vCPUs (AMD EPYC).", "Together these used 18 vCPU-minutes."]}}